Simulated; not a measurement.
{"formula": "Rb2TeBr6", "space_group": "Fm-3m", "property": "relaxed structure and ground state", "method": {"name": "BLYP", "program": "dft", "in_general": "The crystal is relaxed with density functional theory in a plane-wave PAW code, using BLYP, a GGA functional, with spin. DFT starts from a learned potential's guess (PET-MAD or PET-OMat) where that lies near the starting structure, and from the starting structure too where the guess goes far. A few collinear magnetic orders are tried wherever a moment survives, and the relaxation keeps the starting symmetry unless such an order lowers it. All this is at 0 K, for perfectly ordered crystals, without zero-point energy, spin–orbit coupling, a Hubbard U or long-range dispersion forces."}, "structure": {"cell": {"a": 11.464}, "sites": [["Rb", "8c", 0.25, 0.25, 0.25], ["Te", "4a", 0, 0, 0], ["Br", "24e", 0.2429, 0, 0]], "relaxed_in": "BLYP", "starting_structure": "a calculated one from the Materials Project", "before_relaxation": {"space_group": "Fm-3m", "cell": {"a": 11.128}, "sites": [["Rb", "8c", 0.25, 0.25, 0.25], ["Te", "4a", 0, 0, 0], ["Br", "24e", 0.2457, 0, 0]]}}, "values": {"volume_Å3_per_atom": 41.85, "density_g_per_cm3": 3.43, "formation_energy_eV_per_atom": -1.063, "band_gap_eV": 2.11, "least_direct_gap_eV": 2.28, "magnetic_order": "none"}, "notes_on_the_results": {"notes": ["Relaxed Rb₂TeBr₆: space group Fm-3m, 9 atoms in the primitive cell, 41.85 Å³ per atom, 3.43 g/cm³", "Neighbours: Rb has 12 Br at 4.05 Å [RbBr₁₂ cuboctahedron]. Te has 6 Br at 2.78 Å [TeBr₆ octahedron]. Br has 1 Te at 2.78 Å and 4 Rb at 4.05 Å.", "Formation energy: −1.063 eV per atom, from bcc Rb (space group Im-3m), trigonal Te (space group P3_121) and solid Br₂ (space group Cmce).", "Magnetism: no moments survive from a start with parallel spins.", "Band gap (BLYP): 2.11 eV, indirect, from W to L. The least direct gap is 2.28 eV, at L."]}, "run_times": {"this_calculation": ["The learned potential PET-MAD, first guess at the structure, which DFT may not use (9 atoms): 13 s on 4 vCPUs (AMD EPYC).", "BLYP single point (9 atoms, 3×3×3 k-mesh, spin-polarised): 7 s on 4 vCPUs (Intel Xeon).", "BLYP relaxation, 2 runs (9 atoms): 7 s (5×5×5 k-mesh, 2 steps) and 8 s (3×3×3 k-mesh, 7 steps) on 4 vCPUs (Intel Xeon).", "BLYP single point with band energies, 2 runs (9 atoms, 3×3×3 k-mesh): 12 s (bands at 22 k-points) and 17 s (bands at 21 k-points) on 4 vCPUs (Intel Xeon).", "Together these used 4.3 vCPU-minutes."]}}